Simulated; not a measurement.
{"property": "capture of carriers at a defect's level", "host": "4H-SiC", "formula": "SiC", "space_group": "P6_3mc", "defect": "Al on a site of Si next to a vacancy of C", "symbol": "Al_Si–v_C", "level": "(+1/0)", "lies_on": "the hexagonal site of C and the quasi-cubic site of Si", "series": ["Capture at the levels of Al_Si–v_C in 4H-SiC", "Capture at the (+1/0) level of Al_Si in 4H-SiC, alone and with a neighbouring defect", "Capture at the (+1/0) level of v_C in 4H-SiC, alone and with a neighbouring defect"], "method": "Every value is calculated by DFT, and not measured, in our plane-wave PAW DFT code. Each is under its method's name: the screened hybrid HSE06; DD-r²SCAN, which is r²SCAN with a share of 1/ε∞ = 0.151 of unscreened exact exchange; the middle-range hybrid HISS; or plain r²SCAN, whose gap is too narrow. The cell has 160 sites, on r²SCAN's lattice, with a shifted 2×2×2 k-mesh and smooth cutoffs centred on 390 eV (HSE06, DD-r²SCAN, HISS and r²SCAN). Each charge's start came from a search of many sites, shapes and spins in r²SCAN and HSE06, on an earlier build. HSE06 relaxed those starts. To find two states that a downhill path joins, one charge's structure is then given the other charge and relaxed. Each method relaxed both states at those spins, and followed each along the line through the minima, with closed shells kept unpolarised. Lower electronic states were searched for at both minima's structures, and not at the other points. The points take a looser SCF tolerance than the default, which moved a test's energy by under 0.2 meV. Where the carrier leaves its orbital on the defect, the difference of the two curves is extended as a straight line. Levels have Kumagai and Oba's correction (Phys. Rev. B 89, 195205), and count from that method's own band edges. The ions beyond the cell are added, as a second vibration that a point charge displaces, to the relaxation energies, Huang–Rhys factors, light, barriers and cross-sections. Cross-sections follow Alkauskas, Yan and Van de Walle (Phys. Rev. B 90, 075202), on each method's anharmonic curves. All take HSE06's electron–phonon coupling with the bands within 26 meV of the edge, uncorrected for the cell's charge, and a point charge's Sommerfeld factor at HSE06's harmonic mean mass. That analysis is by our own code. There is no spin–orbit coupling, dispersion term, vibrational entropy or narrowing of the gap by vibrations.", "lab_check": {"result": "This kind missed most of the marks that were set before it was compared with measurements. Only its levels passed. The figures are HSE06's, mostly for Si, Ge and GaN, and no gate oxide or silicon nitride was checked.", "levels": "Passed in HSE06 and DD-r²SCAN, and missed in the other two. 55 of 57 were found, and missed by 0.13 eV on average (10% of the gap), and by up to 0.67. DD-r²SCAN's missed by 0.13, HISS's by 0.18 and r²SCAN's by 0.28. Differences within a host missed by 0.14 eV, which is 90% of their mean size, though those over 0.2 eV had the right sign in 93% of pairs. The only three in oxides (Ga₂O₃ and ZnO) were all about 0.4 eV too shallow (34 to 71% of their depth). HSE06's gaps of GaN and AlN are 8% too narrow, and the other hybrids' 5 to 16% too wide. Oxides' gaps may be further off.", "relaxation_energies": "Missed. 20 were too large by 0.17 eV on average (53% of the measured mean), as an offset and not a factor, and the other hybrids' were larger still. In GaN about 0.07 eV of that comes from how the measured ones are defined. Changes within a host were good to 28%, and those over 0.1 eV had the right sign in 96% of pairs. Ten phonon energies were 37% too low, largely as they leave out the ions beyond the cell.", "light": "Missed. All 16 energies were too low, by 0.45 eV on average (17%; DD-r²SCAN's missed by 12% and HISS's by 11%) and by up to 1.3 in ZnO, though changes over 0.2 eV within a host all had the right sign. Ten widths in GaN were within 11% on average, but their order was unreliable.", "cross_sections": "Missed badly. 30 of 44 got a value. The 16 that release under three times their relaxation energy were off by a median factor of 10, and by up to 10⁵. The other 14 were off by a median factor of about 6,000, and by up to 10¹⁰ or more, nearly all too low, as were all 7 at attractive centres.", "barriers": "Missed. The cross-sections' own had a value for only 11, which missed by 0.02 eV on average, or as much as their size. Of the 16 classical barriers on the curves, 8 were under 0.1 eV, and the rest were 0.12 to 2.3 eV. So a high barrier or a small cross-section here doesn't show that the real capture is slow."}, "known_error": "A random sample, of 69 levels of 25 defects, was repeated in HSE06 in a cell about twice as large, at one k-point. In gaps over 2 eV the levels moved by 0.3% of the gap on average, the relaxation energies by 1.5% of their mean and the barriers by 5% of theirs. In narrower gaps those were 1.3%, 7% and 27%, the last mostly in a few cases. Cross-sections typically moved under twofold, but at worst by over 10⁵ (in Ge). By the later, fuller set of those repeats, about one in nine distances between the minima, and one in seven Huang–Rhys factors, moved by 10% or more. Searching 26 crossings in all coordinates changed their barriers by about 20% of their mean, and lowered 5 by over 0.1 eV. In a small cell, VASP's HSE06 repeated 172 sums of the two relaxation energies to 0.3% of their mean in the wider gaps, and to 0.5% in the narrower. In one more it ended in another electronic state, and was 55% higher. A barrier that rests on an extended curve is rough. Searching 61 defects again, with three times the random moves, found a lower state at 7 of their 183 stable charges (4%).", "definitions": "Q is the mass-weighted distance along the straight line from the higher charge's minimum (x = 0) to the lower's (x = 1). A charge's relaxation energy is its energy at the other's structure above its own minimum. Its phonon energy is from the cell's curvature along Q about that minimum, and its Huang–Rhys factor counts the phonons in its relaxation. A barrier on the curves is the least classical energy at which the two states meet, with the carrier at its band's edge. Tunnelling or a crossing off the line can make a real activation energy far lower, and a repulsive centre's field adds to it. Marcus's is (released − λ)²/4λ, for the mean relaxation energy λ, where the two are within twofold. A capture is inverted if it releases more than the final charge's relaxation energy. Light's energies are vertical ones, between the level and that band's edge. They're given where they lie in the gap and both charges keep the carrier on the defect, and don't show that it glows. A width is at half height, for a Gaussian. It takes one vibration along the line for all those in the cell, and so is narrower than they would give wherever soft and stiff ones both take part. A cross-section is for direct capture by many phonons alone, into one final structure, and is the coefficient over √(3kT/m), with the density-of-states mass. It leaves out capture through excited or hydrogen-like states, other vibrations, Auger capture and light, so a real one can be far larger. The carrier is taken to be in its band, though many oxides trap holes by themselves. A host's atom between the sites, with an empty site beside it, has sometimes just swung aside by about 1 Å, with its bonds whole. A small v is a vacancy.", "notes_with_values_in_HSE06_unless_they_name_another_method": ["Some of these results are doubtful; see the notes after them."], "band_gap_eV": {"HSE06": 3.14, "DD-r²SCAN": 3.5, "HISS": 3.68, "r²SCAN": 2.61}, "level_above_valence_band_eV": {"HSE06": 1.95, "DD-r²SCAN": 2.04, "HISS": 2.29, "r²SCAN": 1.52}, "distance_between_the_minima_u½Å": {"HSE06": 1.33, "DD-r²SCAN": 1.32, "HISS": 1.37, "r²SCAN": 1.28}, "longest_move_of_an_atom_Å": {"HSE06": 0.13, "DD-r²SCAN": 0.12, "HISS": 0.13, "r²SCAN": 0.12}, "part_of_each_relaxation_energy_from_ions_beyond_the_cell_eV": 0.09, "states": [{"charge": 1, "net_spin_μB": 0, "structure_in_HSE06": "One Al lies on a 4-fold site of Si, with 3 C at 1.94 to 1.95 Å. A 4-fold site of C is empty, 1.96 Å from the Al.", "relaxation_energy_eV": {"HSE06": 0.48, "DD-r²SCAN": 0.49, "HISS": 0.53, "r²SCAN": 0.45}, "phonon_energy_meV": {"HSE06": 43, "DD-r²SCAN": 44, "HISS": 45, "r²SCAN": 43}, "Huang_Rhys_factor": {"HSE06": 9.8, "DD-r²SCAN": 9.9, "HISS": 11.0, "r²SCAN": 9.1}}, {"charge": 0, "net_spin_μB": 1, "structure_in_HSE06": "One Al lies on a 4-fold site of Si, with 3 C at 1.96 to 1.97 Å. A 4-fold site of C is empty, 1.87 Å from the Al.", "relaxation_energy_eV": {"HSE06": 0.42, "DD-r²SCAN": 0.44, "HISS": 0.47, "r²SCAN": 0.4}, "phonon_energy_meV": {"HSE06": 41, "DD-r²SCAN": 42, "HISS": 43, "r²SCAN": 41}, "Huang_Rhys_factor": {"HSE06": 8.8, "DD-r²SCAN": 9.1, "HISS": 9.6, "r²SCAN": 8.3}}], "electron_capture": {"reaction": "Al_Si–v_C(+1) + e⁻ → Al_Si–v_C(0)", "centre": "attractive", "energy_released_eV": {"HSE06": 1.19, "DD-r²SCAN": 1.46, "HISS": 1.39, "r²SCAN": 1.09}, "barrier_rests_on_an_extended_curve_in": "HSE06, DD-r²SCAN, HISS and r²SCAN", "Marcus's_barrier_eV": {"HSE06": 0.3, "DD-r²SCAN": 0.53, "HISS": 0.4, "r²SCAN": 0.26}, "emitted_light_eV": {"HSE06": 0.77, "DD-r²SCAN": 1.02, "HISS": 0.93, "r²SCAN": 0.69}, "its_width_at_0_K_eV": {"HSE06": 0.35, "DD-r²SCAN": 0.36, "HISS": 0.36, "r²SCAN": 0.34}, "absorbed_light_that_frees_the_carrier_eV": {"HSE06": 1.67, "DD-r²SCAN": 1.96, "HISS": 1.92, "r²SCAN": 1.54}, "doubts_on_the_cross_section": "An attractive centre often captures much faster through its hydrogen-like states.", "direct_multiphonon_cross_section_at_300_K_cm²": {"HSE06": 2.4e-16, "DD-r²SCAN": 9.7e-18, "HISS": 5.7e-17, "r²SCAN": 7.9e-16}, "its_range_among_the_hybrids_in_decades": 1.4, "in_HSE06": {"coupling_eV_per_u½Å": 0.097, "coupling_taken_at": "Al_Si–v_C(0)", "Sommerfeld_factor_at_300_K": 9.5, "coefficient_at_300_K_cm³_per_s": 4.8e-09, "cross_section_cm²": {"150 K": 2.9e-16, "450 K": 3.1e-16}, "its_activation_energy_near_300_K_eV": 0.01}}, "hole_capture": {"reaction": "Al_Si–v_C(0) + h⁺ → Al_Si–v_C(+1)", "centre": "neutral", "energy_released_eV": {"HSE06": 1.95, "DD-r²SCAN": 2.04, "HISS": 2.29, "r²SCAN": 1.52}, "Marcus's_barrier_eV": {"HSE06": 1.25, "DD-r²SCAN": 1.33, "HISS": 1.6, "r²SCAN": 0.7}, "emitted_light_eV": {"HSE06": 1.47, "DD-r²SCAN": 1.55, "HISS": 1.76, "r²SCAN": 1.07}, "its_width_at_0_K_eV": {"HSE06": 0.39, "DD-r²SCAN": 0.4, "HISS": 0.41, "r²SCAN": 0.38}, "absorbed_light_that_frees_the_carrier_eV": {"HSE06": 2.37, "DD-r²SCAN": 2.48, "HISS": 2.75, "r²SCAN": 1.92}, "doubts_on_the_cross_section": "In HSE06 the capture releases over three times its relaxation energy, where one vibration gives far too little, and other routes usually take over.", "direct_multiphonon_cross_section_at_300_K_cm²": {"HSE06": 2.1e-23, "DD-r²SCAN": 5.8e-24, "HISS": "under 1e-24", "r²SCAN": 1.4e-20}, "in_HSE06": {"coupling_eV_per_u½Å": 0.0083, "coupling_taken_at": "Al_Si–v_C(+1)", "Sommerfeld_factor_at_300_K": 1.0, "coefficient_at_300_K_cm³_per_s": 1.9e-16, "cross_section_cm²": {"150 K": 6.3e-24, "450 K": 1.1e-22}, "its_activation_energy_near_300_K_eV": 0.08}}, "agreement_between_methods": {"the_level_lies": {"in the gap's upper half": "HSE06, DD-r²SCAN, HISS and r²SCAN"}, "the_lower_barrier_on_the_curves_is": {"the electron's": "HSE06, DD-r²SCAN, HISS and r²SCAN"}, "the_electron's_capture_is": {"inverted": "HSE06, DD-r²SCAN, HISS and r²SCAN"}, "the_hole's_capture_is": {"inverted": "HSE06, DD-r²SCAN, HISS and r²SCAN"}, "range_of_λ_among_the_hybrids_as_percent_of_its_mean": 10}, "atoms_in_HSE06": {"orbital_that_takes_the_carrier": "By Löwdin's projections at x = 0.5 and one k-point, which can make like atoms differ, it has 39% on Si3 (mostly p), 11% on Si2 (mostly p) and 10% on Si1 (mostly p), and 8% on the half of the atoms that is furthest from the defect.", "bonds_and_near_distances_that_change_most_Å_from_+1_to_0": ["Si1–Si2 3.234 → 2.996", "Si2–Al1 3.222 → 3.080", "Si1–Al1 3.220 → 3.079", "Si2–C6 1.853 → 1.903", "C5–Si1 1.854 → 1.903", "Si5–C7 1.925 → 1.877", "Si3–C9 1.851 → 1.883", "Si3–C8 1.852 → 1.883", "Si4–C4 1.915 → 1.884"], "shortest_distances_between_a_vacancy's_neighbours_Å": ["Si–Si 3.23 → 3.00 (3.08 in the perfect crystal)", "Si–Al 3.22 → 3.08 (3.08 in the perfect crystal)", "Si–Al 3.22 → 3.08 (3.08 in the perfect crystal)", "Si–Al 3.22 → 3.11 (3.08 in the perfect crystal)", "Si–Si 3.24 → 3.21 (3.08 in the perfect crystal)", "Si–Si 3.24 → 3.22 (3.08 in the perfect crystal)"], "columns": "atom | place at x = 0, in Å from the defect's middle | move to x = 1, in Å | moments at x = 0 and 1, in μB | Bader charges likewise", "nearest_atoms": ["Al1 | 0.00 0.93 0.32 | 0.00 -0.08 -0.04 | 0.00 0.04 | 2.20 2.22", "C1 | 1.62 1.76 -0.35 | -0.01 -0.01 -0.01 | 0.00 0.00 | -2.90 -2.90", "C2 | -1.62 1.76 -0.36 | 0.01 -0.01 -0.01 | 0.00 0.00 | -2.90 -2.90", "C3 | 0.00 0.83 2.27 | 0.00 -0.01 -0.01 | 0.00 0.01 | -2.90 -2.90", "Si1 | -1.61 -1.86 0.33 | 0.12 0.01 0.04 | 0.00 0.10 | 2.29 2.14", "Si2 | 1.62 -1.86 0.33 | -0.12 0.01 0.04 | 0.00 0.10 | 2.30 2.14", "Si3 | 0.00 -0.93 -2.31 | 0.00 0.05 0.01 | 0.00 0.31 | 2.30 2.02", "C4 | 1.52 -1.80 2.19 | 0.01 -0.02 0.05 | 0.00 0.03 | -2.83 -2.86", "C5 | -3.06 -0.91 -0.33 | 0.05 -0.01 0.01 | 0.00 0.00 | -2.83 -2.81", "C6 | 3.07 -0.91 -0.33 | -0.05 -0.01 0.01 | 0.00 0.00 | -2.83 -2.81", "C7 | 0.00 0.86 -2.81 | 0.00 0.04 -0.07 | 0.00 0.05 | -2.83 -2.86", "C8 | 1.54 -1.81 -2.83 | 0.00 0.01 -0.03 | 0.00 0.03 | -2.84 -2.85", "C9 | -1.54 -1.82 -2.83 | 0.00 0.00 -0.03 | 0.00 0.03 | -2.84 -2.85", "Si4 | 3.09 -2.71 2.83 | 0.00 0.00 0.01 | 0.00 0.01 | 2.84 2.85", "Si5 | 0.00 0.85 -4.74 | 0.00 0.02 -0.02 | 0.00 0.02 | 2.85 2.87"]}, "curves_in_HSE06": {"columns": "x | Q in u½Å | the cell's energy in eV above its own minimum, of Al_Si–v_C(+1) | of Al_Si–v_C(0). Brackets mark a point that the curve leaves out, as one charge's electrons are changing their state there or before it, and a dash one that wasn't obtained.", "points": ["-2.58 | -3.43 | 2.595 | –", "-1.89 | -2.51 | 1.398 | –", "-1.23 | -1.64 | 0.600 | (1.425)", "-0.60 | -0.80 | 0.140 | 0.801", "0.00 | 0.00 | 0.000 | 0.332", "0.25 | 0.33 | 0.025 | 0.191", "0.50 | 0.67 | 0.098 | 0.086", "0.75 | 1.00 | 0.220 | 0.022", "1.00 | 1.33 | 0.390 | 0.000", "1.63 | 2.18 | 1.032 | 0.149", "2.26 | 3.02 | 1.957 | 0.612", "2.89 | 3.85 | 3.142 | 1.412", "3.53 | 4.70 | 4.617 | 2.617"]}, "host_crystal": {"primitive_cell_Å": ["3.0779 0.0000 0.0000", "-1.5390 2.6655 0.0000", "0.0000 0.0000 10.0772"], "supercell_matrix": [[0, 4, 0], [2, -1, -1], [-5, -2, 0]], "nearest_image_Å": 12.3, "means_over_directions_in_r²SCAN": {"optical_permittivity": 6.64, "static_permittivity": 10.0, "mean_longitudinal_optical_phonon_meV": 121}, "masses_of_one_band_and_valley_in_HSE06": {"electron": {"density_of_states": 0.35, "harmonic_mean": 0.34}, "hole": {"density_of_states": 1.6, "harmonic_mean": 0.68}}}, "notes_on_the_results": {"notes_with_values_in_HSE06_unless_they_name_another_method": ["This Al_Si–v_C(+1) lies 0.04 eV above the lowest that was found at that charge, which lies on the quasi-cubic site of C and the quasi-cubic site of Si. The level between the two charges' lowest states, which needs a change of site, is at 1.99 eV from the valence band's edge."]}, "run_times": ["HSE06 relaxation and search for lower electronic states in our DFT code, 3 runs (159 atoms): 19 to 22 s each on one H100.", "HSE06 in our DFT code: both charges' relaxations, the points of both curves, and the searches for lower electronic states (159 atoms): 169 s on one H100.", "HSE06 relaxation of the perfect supercell, and band edges in the primitive cell, in our DFT code (160 atoms): 12 s on one H200.", "HSE06 electron–phonon couplings with the band edges in our DFT code (159 atoms): 111 s on one H100.", "DD-r²SCAN in our DFT code: both charges' relaxations, the points of both curves, and the searches for lower electronic states (159 atoms): 197 s on one H100.", "DD-r²SCAN relaxation of the perfect supercell, and band edges in the primitive cell, in our DFT code (160 atoms): 15 s on one H100.", "HISS in our DFT code: both charges' relaxations, the points of both curves, and the searches for lower electronic states (159 atoms): 189 s on one H100.", "HISS relaxation of the perfect supercell, and band edges in the primitive cell, in our DFT code (160 atoms): 33 s on one H200.", "r²SCAN in our DFT code: both charges' relaxations, the points of both curves, and the searches for lower electronic states (159 atoms): 792 s on 32 vCPUs (AMD EPYC 9755).", "r²SCAN relaxation of the perfect supercell, and band edges in the primitive cell, in our DFT code (160 atoms): 17 s on 32 vCPUs (AMD EPYC)."]}